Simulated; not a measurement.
{"formula": "Hf6Ga2Al", "space_group": "P-62m", "property": "orbital make-up of the electronic states", "method": {"name": "r²SCAN, with Löwdin's projections of the states", "program": "our DFT code", "known_error": "In our tests on 61 crystals, our DFT code and VASP agreed within 0.05 eV on a centre and 1 point on a share nine times in ten, but another choice of orbitals often changes a share by 10 to 60% of itself, and typically moves a centre by 0.1 eV, or by 0.3 for an early metal's d and 0.7 for a metal's p."}, "notes": ["Our DFT code projects the states on free atoms' orbitals, made orthogonal by Löwdin's method, and our own script averages over energy, so counts and shares are approximate.", "A shell's centre is the mean energy of the middle 80% of its filled states, over all its element's atoms, and its marks are the means around their 10% and 90% points. Its count includes its share of the bonds, so a formally empty shell has one too.", "Energies are from the Fermi level, and states are counted down to −17 eV. A shell may have gaps between its marks, so its centre is a mean and needn't be a level. Weight in a distant band can pull a mark far out, and the centre too.", "Densities of states are of both spins, and are converged to about 5%, except beside narrow peaks and in dips. Those at the Fermi level are averaged over about 0.1 eV, so beside a steep edge they take in its tail.", "The rest of the states lies in shells that aren't named, such as most elements' outer s, or in no orbital, as between the atoms. Most metals' empty p shells aren't projected on, so their neighbours' counts and shares take in part of that weight.", "These states are calculated without spin–orbit coupling, which would split Hf 5d."], "structure": {"cell": {"a": 7.503, "c": 3.691}, "sites": [["Hf", "3f", 0.2692, 0, 0], ["Hf", "3g", 0.6032, 0, 0.5], ["Ga", "2c", "1/3", "2/3", 0], ["Al", "1b", 0, 0, 0.5]], "relaxed_in": "r²SCAN", "starting_structure": "a calculated one from the Alexandria database"}, "values": {"filled_shells": {"Hf 5d": {"electrons_per_atom": 3.0, "centre_eV": -1.44, "lower_mark_eV": -4.6, "upper_mark_eV": -0.2}, "Ga 4s": {"electrons_per_atom": 1.1, "centre_eV": -6.59, "lower_mark_eV": -8.0, "upper_mark_eV": -3.4}, "Ga 4p": {"electrons_per_atom": 2.5, "centre_eV": -2.17, "lower_mark_eV": -4.7, "upper_mark_eV": -0.6}, "Al 3p": {"electrons_per_atom": 2.5, "centre_eV": -2.08, "lower_mark_eV": -4.6, "upper_mark_eV": -0.5}}, "states_at_the_fermi_level_per_eV_per_atom": 0.75, "mean_states_per_eV_per_atom_in_ranges_from_the_fermi_level": {"−1.5 to 0 eV": 1.09, "−0.3 to 0 eV": 1.07, "0 to 0.3 eV": 0.65, "0 to 1.5 eV": 0.57}, "shares_at_the_fermi_level_percent": {"Hf 5d": 85, "Ga 4p": 6, "Al 3p": 4, "the rest": 5}, "states_at_the_fermi_level_per_eV_per_atom_of_its_element": {"Hf 5d": 0.96, "Ga 4s": 0.012, "Ga 4p": 0.2, "Al 3p": 0.28}}, "ground_state": {"method": "r²SCAN", "program": "our DFT code", "energy_above_hull_meV_per_atom": 67, "magnetic_order": "none"}, "notes_on_the_results": {"notes": ["Within 1.5 eV of the Fermi level the density of states, per eV and atom and averaged over about 0.1 eV, is highest (1.68) at −0.65 eV. It stays above half of that from −0.83 to −0.03 eV. Within 1.5 eV of the Fermi level it is lowest (0.31) at +0.75 eV."]}, "run_times": {"this_property": ["Our DFT code, r²SCAN single point with density of states (9 atoms, 360 k-points, 1,800-point k-mesh for the density of states): 59 s on 16 vCPUs (Intel Xeon)."]}}